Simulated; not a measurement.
{"formula": "EuRu4Sb12", "space_group": "Im-3", "property": "a calculation that gave no result", "of": "relaxed structure and ground state", "method": {"name": "vdW-DF-cx", "program": "VASP 6.6.1", "in_general": "The crystal is relaxed with density functional theory in VASP, a plane-wave PAW code, using vdW-DF-cx, a nonlocal van der Waals functional, with spin. DFT starts from a learned potential's guess (PET-MAD or PET-OMat) where that lies near the starting structure, and from the starting structure too where the guess goes far. A few collinear magnetic orders are tried wherever a moment survives, and the relaxation keeps the starting symmetry unless such an order lowers it. All this is at 0 K, for perfectly ordered crystals, without zero-point energy, spin–orbit coupling or a Hubbard U. VASP gives the energies, forces and stresses, and our own optimiser moves the atoms and the cell, with the stress corrected for the finite cutoff."}, "notes": ["Its times may leave out other runs that it had begun."], "structure": {"relaxed_in": null, "starting_structure": "a calculated one from the Materials Project", "before_relaxation": {"space_group": "Im-3", "cell": {"a": 9.341}, "sites": [["Eu", "2a", 0, 0, 0], ["Ru", "8c", 0.25, 0.25, 0.25], ["Sb", "24g", 0, 0.1584, 0.3419]]}}, "notes_on_the_results": {"notes": ["The electrons did not reach self-consistency."]}, "run_times": {"this_calculation": ["VASP, vdW-DF-cx single point, 7 runs (spin-polarised): from 3.0 min (17 atoms, 3×3×3 k-mesh, light settings) to 74 min (34 atoms, 54 k-points) on 32 vCPUs, summing to 3.4 h.", "The learned potential PET-OMat, finite-difference Hessian to precondition DFT's relaxation (17 atoms): 11 s on 4 vCPUs (AMD EPYC).", "VASP, vdW-DF-cx relaxation (17 atoms, 4×4×4 k-mesh, spin-polarised, 3 steps): 18 min on 32 vCPUs (Intel Xeon).", "VASP, vdW-DF-cx single point with band energies, with its SCF unconverged, 2 runs (17 atoms, 108 k-points, spin-polarised): 39 to 66 min each on 32 vCPUs (AMD EPYC).", "VASP, check of an input that wasn't run, unfinished: 1 s on 32 vCPUs (AMD EPYC).", "Together these used 173 vCPU-hours."]}}